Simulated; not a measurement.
{"material": "amorphous SiO₂/largely crystalline HfO₂ with an oxide layer of 50% Al and 50% Bi", "family": "dipole layers between amorphous silica and largely crystalline hafnia", "design": {"dopant": "Bi", "codopant": "Al", "share": 50}, "added_cations_1e14_per_cm2": {"Al": 3.63, "Bi": 3.63}, "method": "Learned potentials made this structure. NEP89 quenched the two films, and PET-MAD relaxed them, and then, with every mass set to 25 u, melted the middle of the stack at 5000 K, held it at 3200 K for 4.5 ps, cooled it to 1400 K in 9 ps and then to 100 K, and relaxed it. r²SCAN at 500 eV (PAW, Γ point, dipole correction) then relaxed it for up to 12 steps, towards 0.12 eV/Å. Atoms tagged 0 stayed where the potentials put them, and those tagged 2 moved as one body. The undoped stacks' and crystalline oxides' values were calculated beforehand in the DFT code, with the same PAW files. A threshold shift is the vacuum step of a blank, which is the same stack with a layer of HfO₂, less this stack's.", "check_against_measurements": "This method missed its check: for six elements, differences between mean shifts were 0.32 V off, where 0.25 was allowed and predicting no change gives 0.44. That supports a large change's direction, and not its size. The other quantities are unchecked. Measured with Al alone, in other stacks: +40 mV for each 10¹⁴/cm² (Suarez-Segovia et al., IEEE Electron Device Letters), and +0.12 V for 0.56 nm of its oxide (Zheng et al., IEEE Transactions on Electron Devices, 2022). No measured shift was compared for Bi.", "limits": "There is no silicon channel, gate metal or fixed charge, and the layer was put at the interface by hand. The potentials have no explicit long-range electrostatics. PET-MAD's energies favour large dipoles more than r²SCAN's do, so it probably exaggerates differences between layers. The slab's free faces can set its gap. The melt's height is fixed by an assumed volume for each oxide, which the added thickness mostly repeats.", "note": "This is one small glass. Its step scatters from glass to glass by 0.6 to 1.2 V, depending on the layer, so only the mean of many is a prediction. A state's shares are as the DFT code divides it among the atoms, and another division would give other shares.", "zero_of_the_shifts": "The blank only adds HfO₂ to HfO₂, which should shift nothing, yet its vacuum step lies 0.26 ± 0.05 V from that of the stack with no layer, for an unknown cause. So the zero of these shifts is unsure by about that much, and those from the blank were mostly more negative than the measured ones.", "threshold_shift_of_all_cells_V": {"mean": -0.333, "standard_error": 0.073, "cells": 126, "mean_from_the_stack_with_no_layer": -0.07}, "r2SCAN": {"vacuum_step_hafnia_less_silica_eV": -0.808, "slab_gap_eV": 3.476, "highest_filled_state_shares": {"O": 0.95, "Si": 0.0, "Hf": 0.04, "Bi": 0.0, "Al": 0.0}, "lowest_empty_state_shares": {"O": 0.41, "Si": 0.02, "Hf": 0.02, "Bi": 0.55, "Al": 0.01}, "threshold_shift_V": -0.8, "largest_force_left_eV_per_angstrom": 0.089, "dopants": {"Al": {"effective_coordination_number": 4.54, "oxygen_bond_angstrom": 1.832, "share_of_its_oxygens_on_Si": 0.06, "share_of_its_oxygens_on_Hf": 0.88}, "Bi": {"effective_coordination_number": 3.12, "oxygen_bond_angstrom": 2.142, "share_of_its_oxygens_on_Si": 0.4, "share_of_its_oxygens_on_Hf": 0.4}}, "Si_O_Si_bridges": 44, "oxygens_on_one_Si": 8, "O_O_bonds": 0}, "structure_from_the_learned_potentials": {"cell_angstrom": [10.5, 10.5, 29.0], "elements": "O O O Si O Si O Si O O O Si Si O Si O Si O O Si O O O Si Si O O O Si Si O Si O Si O Si O Si O Si O O Si O Si O O O O Si O O O O O O O O O O Si O Si O Si O O O O O Si O Hf Hf O Hf O O O O O O Hf O Hf Hf O Hf O Hf O O O O O Hf Hf Hf O O Hf O Hf O O O O Hf Hf O O O Hf O O O Hf O O Hf O O O Hf O O O O O O Hf O Hf O O O Hf O O Hf O O Hf O O O Bi O O Al O Bi O O Al O Al O O Bi Bi O Al O", "tags": "11101001101000111110100100000011100101010110010010110101001111001000111022211212212212111122111211121212112121212212112221222121211121221212122111111111111111111111", "positions_angstrom": [[2.84, 5.737, 9.975], [6.227, 2.793, 13.02], [4.365, 0.232, 9.672], [3.048, 6.274, 8.451], [5.93, 5.918, 9.728], [3.704, 4.766, 5.986], [3.866, 1.414, 7.497], [5.101, 9.881, 10.829], [2.118, 9.337, 9.9], [5.513, 8.206, 5.372], [6.862, 5.232, 12.026], [8.765, 9.824, 6.304], [5.03, 0.634, 8.313], [2.208, 0.648, 5.548], [2.358, 9.016, 11.478], [6.925, 7.709, 12.821], [5.65, 7.357, 9.014], [9.394, 8.498, 12.658], [8.897, 1.801, 9.679], [8.962, 6.721, 6.495], [2.185, 7.43, 11.832], [8.94, 5.704, 7.775], [10.147, 10.12, 5.46], [3.185, 6.202, 11.484], [7.987, 1.631, 8.291], [7.657, 6.452, 5.525], [0.04, 3.918, 8.932], [5.44, 9.821, 7.422], [5.764, 9.775, 5.815], [8.961, 4.293, 8.572], [3.903, 9.4, 11.798], [8.174, 8.249, 13.738], [0.952, 1.278, 9.214], [3.611, 1.467, 5.896], [2.461, 5.691, 5.383], [6.003, 6.41, 12.744], [8.666, 0.412, 7.494], [3.088, 3.438, 13.082], [1.766, 6.825, 7.63], [0.906, 10.139, 9.169], [6.324, 6.992, 7.569], [8.103, 4.45, 9.925], [5.407, 2.244, 11.769], [6.371, 1.542, 8.364], [6.106, 6.777, 5.963], [10.085, 0.946, 16.616], [8.414, 3.063, 7.642], [5.112, 5.533, 5.56], [10.144, 9.671, 10.176], [1.471, 6.856, 6.021], [5.938, 8.653, 10.049], [9.283, 0.503, 12.394], [4.819, 0.511, 5.22], [4.679, 6.706, 11.853], [8.879, 8.308, 6.9], [5.8, 3.29, 10.535], [3.632, 4.993, 7.607], [3.628, 3.132, 5.574], [2.957, 4.959, 12.478], [0.216, 2.768, 11.322], [10.089, 9.745, 11.845], [8.556, 7.126, 14.87], [1.202, 9.896, 5.966], [1.726, 8.403, 5.486], [6.624, 4.701, 10.515], [1.096, 9.805, 7.57], [4.09, 7.516, 8.65], [7.354, 10.024, 5.487], [7.779, 4.353, 15.853], [3.769, 2.431, 11.984], [10.476, 2.448, 9.774], [10.402, 6.494, 5.754], [4.089, 9.37, 23.346], [9.345, 9.365, 23.358], [5.235, 0.617, 23.78], [3.347, 9.34, 19.568], [1.779, 7.744, 20.096], [0.309, 2.365, 21.962], [1.399, 6.027, 18.341], [5.561, 5.869, 21.961], [5.231, 4.119, 23.776], [6.893, 7.658, 20.145], [4.085, 5.866, 23.346], [8.091, 2.365, 21.775], [8.453, 2.335, 16.249], [1.426, 0.617, 22.244], [1.692, 4.081, 20.083], [0.594, 0.332, 18.323], [5.81, 7.373, 16.559], [8.22, 5.788, 19.714], [0.312, 9.366, 21.963], [8.086, 5.868, 21.775], [1.62, 0.675, 20.131], [3.943, 3.29, 14.423], [6.931, 4.0, 20.093], [1.421, 7.615, 22.24], [5.861, 3.628, 14.885], [8.335, 2.346, 19.663], [5.248, 9.559, 18.447], [2.795, 0.621, 23.719], [2.969, 2.276, 19.628], [10.488, 7.611, 23.774], [2.953, 5.92, 19.682], [5.231, 7.617, 23.777], [0.844, 4.069, 16.263], [4.172, 0.608, 20.144], [8.049, 0.617, 23.737], [7.844, 6.278, 16.553], [4.086, 2.366, 23.348], [10.299, 8.958, 18.362], [2.834, 5.863, 21.757], [9.509, 7.377, 20.073], [1.422, 4.115, 22.241], [2.84, 9.378, 21.759], [7.598, 9.538, 14.527], [5.566, 9.37, 21.967], [0.403, 4.172, 18.406], [4.256, 7.366, 19.162], [2.792, 4.118, 23.715], [9.343, 2.362, 23.358], [0.306, 5.864, 21.958], [9.519, 4.222, 19.967], [8.046, 7.617, 23.732], [6.677, 4.117, 22.257], [10.488, 4.114, 23.776], [4.108, 4.297, 19.448], [2.839, 2.364, 21.758], [7.01, 2.14, 18.103], [2.792, 7.619, 23.709], [9.397, 0.586, 19.486], [8.501, 9.132, 19.574], [5.14, 4.464, 16.558], [9.34, 5.863, 23.357], [2.979, 6.13, 15.482], [8.045, 4.116, 23.731], [8.095, 9.374, 21.776], [5.684, 3.832, 18.302], [10.492, 0.614, 23.779], [6.946, 0.624, 20.123], [6.681, 0.618, 22.261], [4.538, 2.09, 18.283], [5.565, 2.367, 21.968], [6.676, 7.618, 22.258], [6.724, 5.811, 18.294], [5.871, 0.654, 11.554], [4.538, 8.39, 14.556], [1.252, 5.467, 14.711], [9.674, 2.482, 14.575], [5.615, 5.788, 14.211], [5.966, 7.793, 18.487], [1.553, 3.391, 13.662], [5.808, 9.567, 15.661], [1.516, 2.347, 18.141], [1.184, 9.782, 12.298], [4.573, 6.803, 15.329], [9.311, 3.019, 17.922], [0.386, 7.409, 18.934], [9.369, 5.956, 17.841], [2.338, 9.851, 17.993], [8.982, 2.508, 12.514], [1.149, 2.073, 15.465], [7.651, 8.406, 17.91], [5.572, 0.752, 18.99], [6.687, 1.92, 15.496]]}, "structure_after_r2SCAN": {"cell_angstrom": [10.5, 10.5, 29.0], "elements": "O O O Si O Si O Si O O O Si Si O Si O Si O O Si O O O Si Si O O O Si Si O Si O Si O Si O Si O Si O O Si O Si O O O O Si O O O O O O O O O O Si O Si O Si O O O O O Si O Hf Hf O Hf O O O O O O Hf O Hf Hf O Hf O Hf O O O O O Hf Hf Hf O O Hf O Hf O O O O Hf Hf O O O Hf O O O Hf O O Hf O O O Hf O O O O O O Hf O Hf O O O Hf O O Hf O O Hf O O O Bi O O Al O Bi O O Al O Al O O Bi Bi O Al O", "tags": "11101001101000111110100100000011100101010110010010110101001111001000111022211212212212111122111211121212112121212212112221222121211121221212122111111111111111111111", "positions_angstrom": [[2.852, 5.719, 9.971], [6.298, 2.683, 13.009], [4.361, 0.192, 9.659], [3.048, 6.274, 8.451], [5.908, 5.87, 9.72], [3.704, 4.766, 5.986], [3.866, 1.414, 7.497], [5.098, 9.836, 10.814], [2.118, 9.294, 9.902], [5.513, 8.206, 5.372], [6.864, 5.154, 12.025], [8.765, 9.824, 6.304], [5.03, 0.634, 8.313], [2.208, 0.648, 5.548], [2.359, 8.949, 11.477], [6.944, 7.582, 12.894], [5.648, 7.32, 9.02], [9.399, 8.399, 12.666], [8.896, 1.794, 9.677], [8.962, 6.721, 6.495], [2.2, 7.367, 11.844], [8.94, 5.704, 7.775], [10.147, 10.12, 5.46], [3.189, 6.129, 11.503], [7.987, 1.631, 8.291], [7.657, 6.452, 5.525], [0.04, 3.918, 8.932], [5.44, 9.821, 7.422], [5.764, 9.775, 5.815], [8.961, 4.293, 8.572], [3.903, 9.353, 11.791], [8.223, 8.087, 13.784], [0.943, 1.248, 9.231], [3.611, 1.467, 5.896], [2.461, 5.691, 5.383], [6.007, 6.295, 12.792], [8.666, 0.412, 7.494], [3.112, 3.337, 13.072], [1.766, 6.825, 7.63], [0.907, 10.108, 9.178], [6.324, 6.992, 7.569], [8.1, 4.441, 9.917], [5.445, 2.175, 11.76], [6.371, 1.542, 8.364], [6.106, 6.777, 5.963], [10.193, 0.714, 16.64], [8.414, 3.063, 7.642], [5.112, 5.533, 5.56], [10.149, 9.605, 10.173], [1.471, 6.856, 6.021], [5.944, 8.609, 10.052], [9.277, 0.42, 12.374], [4.819, 0.511, 5.22], [4.683, 6.611, 11.907], [8.879, 8.308, 6.9], [5.817, 3.236, 10.534], [3.632, 4.993, 7.607], [3.628, 3.132, 5.574], [2.945, 4.856, 12.462], [0.229, 2.74, 11.324], [10.085, 9.652, 11.846], [8.63, 6.922, 14.872], [1.202, 9.896, 5.966], [1.726, 8.403, 5.486], [6.62, 4.658, 10.51], [1.096, 9.805, 7.57], [4.09, 7.516, 8.65], [7.354, 10.024, 5.487], [7.839, 4.131, 15.857], [3.808, 2.341, 11.972], [10.476, 2.437, 9.774], [10.402, 6.494, 5.754], [4.232, 9.056, 23.371], [9.488, 9.051, 23.384], [5.378, 0.303, 23.805], [3.482, 9.049, 19.599], [1.916, 7.453, 20.127], [0.452, 2.051, 21.987], [1.479, 5.736, 18.39], [5.704, 5.555, 21.986], [5.374, 3.806, 23.801], [7.025, 7.359, 20.165], [4.228, 5.552, 23.371], [8.234, 2.051, 21.8], [8.501, 2.109, 16.264], [1.569, 0.303, 22.269], [1.825, 3.779, 20.1], [0.719, 0.039, 18.343], [5.89, 7.134, 16.593], [8.342, 5.478, 19.728], [0.455, 9.053, 21.988], [8.23, 5.555, 21.8], [1.755, 0.361, 20.141], [3.997, 3.193, 14.395], [7.061, 3.691, 20.094], [1.564, 7.302, 22.265], [5.918, 3.45, 14.915], [8.448, 2.028, 19.688], [5.387, 9.254, 18.484], [2.938, 0.308, 23.744], [3.085, 1.98, 19.651], [10.631, 7.297, 23.799], [3.065, 5.613, 19.714], [5.374, 7.303, 23.802], [0.927, 3.808, 16.308], [4.308, 0.315, 20.164], [8.192, 0.303, 23.762], [7.935, 6.088, 16.595], [4.229, 2.052, 23.373], [10.413, 8.668, 18.389], [2.977, 5.549, 21.782], [9.637, 7.073, 20.089], [1.566, 3.801, 22.266], [2.983, 9.064, 21.784], [7.669, 9.346, 14.631], [5.709, 9.056, 21.992], [0.494, 3.883, 18.443], [4.379, 7.055, 19.203], [2.935, 3.804, 23.74], [9.486, 2.049, 23.383], [0.449, 5.55, 21.983], [9.65, 3.911, 20.018], [8.189, 7.304, 23.757], [6.82, 3.804, 22.282], [10.631, 3.8, 23.801], [4.24, 4.003, 19.496], [2.982, 2.051, 21.783], [7.092, 1.79, 18.133], [2.935, 7.305, 23.734], [9.531, 0.291, 19.503], [8.618, 8.827, 19.598], [5.197, 4.186, 16.615], [9.484, 5.549, 23.382], [3.037, 5.916, 15.572], [8.188, 3.802, 23.756], [8.238, 9.061, 21.801], [5.787, 3.538, 18.336], [10.636, 0.3, 23.804], [7.08, 0.301, 20.147], [6.824, 0.304, 22.286], [4.634, 1.797, 18.307], [5.708, 2.053, 21.993], [6.819, 7.304, 22.283], [6.81, 5.53, 18.321], [5.898, 0.589, 11.521], [4.57, 8.208, 14.641], [1.309, 5.259, 14.793], [9.737, 2.265, 14.605], [5.641, 5.621, 14.241], [6.078, 7.472, 18.528], [1.588, 3.25, 13.676], [5.865, 9.35, 15.756], [1.61, 2.055, 18.163], [1.18, 9.704, 12.303], [4.617, 6.613, 15.384], [9.353, 2.772, 17.944], [0.531, 7.148, 18.987], [9.44, 5.621, 17.855], [2.462, 9.533, 18.022], [9.032, 2.426, 12.554], [1.207, 1.83, 15.487], [7.792, 8.04, 17.921], [5.705, 0.469, 19.007], [6.723, 1.724, 15.504]]}, "run_times": ["melt and quench of 2 cells with the learned potential PET-MAD, 64 runs (164 atoms): 3,528 to 5,524 s each on 4 vCPUs (AMD EPYC).", "r²SCAN relaxation, 128 runs (164 atoms): 132 to 892 s each on 16 vCPUs (AMD EPYC, Intel Xeon).", "HSE06 single point, 4 runs (164 atoms): 434 to 742 s each on 16 vCPUs (AMD EPYC, Intel Xeon)."]}